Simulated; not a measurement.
{"formula": "CaEuH2Cl2", "space_group": "P4mm", "property": "band gap", "method": {"name": "HSE06, without phonons or spin–orbit coupling", "program": "our DFT code", "known_error": "In our tests on three rock-salt chalcogenides of divalent europium, HSE06's gap was 1 to 1.5 eV narrower than the measured one, and we have no test on its other compounds."}, "notes": ["The least direct gap is taken within one spin.", "With divalent europium this gap depends on the code: VASP's is usually about 0.3 eV narrower than our DFT code's.", "HSE06 with spin–orbit coupling isn't set up here for magnets.", "The remaining notes are on the crystal's structure and ground state.", "r²SCAN can make the volume of a compound of divalent Eu 5% too small.", "r²SCAN puts europium's filled 4f states too high, so the real gap may be much wider than r²SCAN's.", "r²SCAN can choose the wrong magnetic order, or give one to a crystal that really has none."], "caution": "The crystal's structure or ground state is in some doubt; see the notes after the results.", "values": {"band_gap_eV": 2.54, "gap_type": "indirect", "valence_top_at": "X", "conduction_bottom_at": "Z", "least_direct_gap_eV": 2.6, "least_direct_gap_at": "Z", "band_gap_with_spin_orbit_eV": null}, "structure": {"cell": {"a": 3.923, "c": 6.865}, "sites": [["Ca", "1a", 0, 0, 0], ["Eu", "1b", 0.5, 0.5, 0.3952], ["H", "2c", 0.5, 0, 0.1913], ["Cl", "1a", 0, 0, 0.5531], ["Cl", "1b", 0.5, 0.5, 0.8513]], "relaxed_in": "r²SCAN", "starting_structure": "a calculated one from the Open Quantum Materials Database"}, "ground_state": {"method": "r²SCAN", "program": "our DFT code", "energy_above_hull_meV_per_atom": 5, "band_gap_eV": 0.71, "magnetic_order": "ferromagnetic", "kind_of_order_is_decided_in_this_method": false}, "notes_on_the_results": {"notes": ["Both edges belong to the majority spin.", "The remaining notes are on the crystal's structure and ground state.", "The magnetic order is undecided, since the lowest states are too close to rank with confidence.", "The gap depends on the order: in r²SCAN and on the same k-points, another state, with opposed spins and no net moment, has a gap that is 0.07 eV wider."]}, "run_times": {"this_property": ["Our DFT code, HSE06 single point with band energies (6 atoms, 64 k-points, bands at 1 k-point, spin-polarised): 17 s on 16 vCPUs (Intel Xeon)."]}}